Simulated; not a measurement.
{"formula": "YbP", "space_group": "Fm-3m", "property": "relaxed structure and ground state", "method": {"name": "rev-vdW-DF2", "program": "VASP 6.6.1", "in_general": "The crystal is relaxed with density functional theory in VASP, a plane-wave PAW code, using rev-vdW-DF2, a nonlocal van der Waals functional, with spin. DFT starts from a learned potential's guess (PET-MAD or PET-OMat) where that lies near the starting structure, and from the starting structure too where the guess goes far. A few collinear magnetic orders are tried wherever a moment survives, and the relaxation keeps the starting symmetry unless such an order lowers it. All this is at 0 K, for perfectly ordered crystals, without zero-point energy, spin–orbit coupling or a Hubbard U. VASP gives the energies, forces and stresses, and our own optimiser moves the atoms and the cell, with the stress corrected for the finite cutoff."}, "notes": ["Yb's 4f electrons are in the valence. Functionals often place such levels poorly, and we haven't tested rev-vdW-DF2 on them."], "structure": {"cell": {"a": 5.578}, "sites": [["Yb", "4a", 0, 0, 0], ["P", "4b", 0.5, 0.5, 0.5]], "relaxed_in": "rev-vdW-DF2", "starting_structure": "a calculated one from the Materials Project", "before_relaxation": {"space_group": "Fm-3m", "cell": {"a": 5.8}, "sites": [["Yb", "4a", 0, 0, 0], ["P", "4b", 0.5, 0.5, 0.5]]}}, "values": {"volume_Å3_per_atom": 21.69, "density_g_per_cm3": 7.81, "formation_energy_eV_per_atom": -1.256, "band_gap_eV": 0.0, "magnetic_order": "none"}, "notes_on_the_results": {"notes": ["Relaxed YbP: space group Fm-3m, 2 atoms in the primitive cell, 21.69 Å³ per atom, 7.81 g/cm³", "Neighbours: Yb has 6 P at 2.79 Å [YbP₆ octahedron]. P has 6 Yb at 2.79 Å. The shortest Yb–Yb distance is 3.94 Å.", "Formation energy: −1.256 eV per atom, from fcc Yb (space group Fm-3m) and black P (space group Cmce; measured enthalpies usually start from red P or else from white P, which lies higher).", "Magnetism: no moments. No lower state came from starting with parallel spins.", "Band gap (rev-vdW-DF2): none, so it is a metal. The density of states at the Fermi level, averaged over about 0.1 eV, is 1.56 per eV per atom."]}, "run_times": {"this_calculation": ["VASP, rev-vdW-DF2 single point, 3 runs (2 atoms, light settings): from 25 s (5×5×5 k-mesh, spin-polarised) to 37 s (1,024 k-points, spin-polarised) on 16 vCPUs, summing to 87 s.", "The learned potential PET-OMat, finite-difference Hessian to precondition DFT's relaxation, 2 runs (2 atoms): 10 to 12 s each on 4 vCPUs (AMD EPYC).", "VASP, rev-vdW-DF2 relaxation, 2 runs (2 atoms): 76 s (14×14×14 k-mesh, 3 steps) and 1.9 min (1,024 k-points, 5 steps) on 16 vCPUs (Intel Xeon).", "VASP, rev-vdW-DF2 single point with band energies (2 atoms, 1,024 k-points, bands at 96 k-points): 34 s on 16 vCPUs (Intel Xeon).", "Together these used 84 vCPU-minutes."]}}